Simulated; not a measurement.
{"material": "amorphous Ti₄₉Zr₃₇Hf₁₄ oxide", "family": "amorphous high-κ oxides", "design": {"base": "Ti", "second": "Hf", "second_percent": 14, "third": "Zr", "third_percent": 37, "fourth": null, "fourth_percent": 0, "nitrogen": 0}, "nominal_atomic_percent": {"Hf": 4.67, "O": 66.67, "Ti": 16.33, "Zr": 12.33}, "method": "One cell of this glass, which learned potentials quenched from the melt and DFT then relaxed. One cell's values scatter about the glass's. Springs kept the hot anions from pairing. So fast a quench leaves more disorder than a real glass has, and the composition may really crystallise or unmix. VASP then calculated the cells in r²SCAN+rVV10 at one k-point, without spin. A cell counts as relaxed if no force is over 0.15 eV/Å. A learned potential proposes how the ions follow a strain or a field, and directions in which it slides are pinned. That can leave one cell's modulus a fifth too high. The moduli are Voigt's averages, an upper bound. Neighbours are counted within 1.32 times the cation's usual distance to its three nearest anions, and their means are over the cations. The mean bond length averages each kind of bond's median. The formation energy is from the elements' crystals and molecules, whose runs had their own cutoff and k-meshes, with no correction. The electrons' responses are plain r²SCAN's. The spectrum is of independent electrons on a finer mesh, with the empty bands raised by HSE06's shift. Tauc's line is fitted where α is 30,000 to 200,000 per cm, and no gap is given where it ends well below the cells' lowest transitions. The index is at 633 nm, from ε∞ in a finite field, with that spectrum's dispersion.", "check_against_measurements": {"summary": "Against measurements on dense films and bulk glasses of oxides and oxynitrides, this method's mean error, and its root-mean-square error in a change, were: density 1% low and 5% (45 cases); Young's modulus 18% low and 21% (29 cases); index 1% high and 3% (34 cases); dielectric constant κ 3% low and 37% (76 cases); Tauc gap 13% low and 23% (31 cases, and 1 with no value). Over amorphous materials of all sorts, they were 1% high and 2% for 50 bond lengths, and 1% high and 13% for 53 coordination numbers. No formation energy or thermal conductivity was compared.", "properties": {"density": {"bar": "met", "least_change_taken_as_resolved": "12%"}, "Young's modulus": {"bar": "missed, with an error in a change of 21% (23% among films), against a bar of 11% and 64% for predicting no change", "least_change_taken_as_resolved": "26%"}, "refractive index": {"bar": "missed, with an error in a change of 4.1% among films, against a bar of 3.5% and 19% for predicting no change", "least_change_taken_as_resolved": "7%"}, "dielectric constant κ": {"bar": "missed, with an error in a change of 37% (45% among films), against a bar of 15% and 90% for predicting no change", "least_change_taken_as_resolved": "57%"}, "Tauc gap": {"bar": "missed, with an error in a change of 23%, against a bar of 9% and 39% for predicting no change", "least_change_taken_as_resolved": "26%"}, "mean bond length": {"bar": "missed, with an error in a change of 2.7% among films, against a bar of 2% and 22% for predicting no change", "least_change_taken_as_resolved": "4%"}, "mean coordination number": {"bar": "missed, with an error in a change of 13% (15% among films), against a bar of 10% and 69% for predicting no change", "least_change_taken_as_resolved": "17%"}}}, "known_limit": "In the comparison with measurements, five of nine films with much La or Zr had a calculated κ of 1.6 to 1.8 times the measured one, though two of LaLuO₃ had a third too little. So a rise in κ that comes from adding either may not be real.", "atoms_in_the_cell": {"Hf": 5, "O": 66, "Ti": 16, "Zr": 12}, "density_g_per_cm3": 5.497, "youngs_modulus_gpa": 142.371, "mean_coordination": 6.061, "mean_bond_length_angstrom": 2.044, "formation_energy_ev_per_atom": -3.498, "static_dielectric_constant": 23.924, "refractive_index": 2.283, "tauc_gap_ev": 4.212, "bulk_modulus_gpa": 122.209, "shear_modulus_gpa": 54.513, "electronic_dielectric_constant": 4.973, "hse06_gap_between_levels_at_gamma_ev": 4.043, "failures": [], "structure_from_the_learned_potential": {"cubic_cell_side_angstrom": 10.483, "positions_angstrom": {"Hf": [[7.038, 8.536, 9.222], [4.707, 3.13, 7.857], [6.81, 8.476, 5.572], [9.787, 5.463, 5.794], [9.68, 9.418, 7.361]], "O": [[7.332, 1.893, 0.827], [3.186, 3.819, 6.551], [8.214, 4.321, 0.305], [5.189, 8.287, 8.091], [5.957, 10.114, 6.418], [2.771, 7.047, 4.546], [8.97, 9.416, 9.319], [2.182, 0.829, 2.525], [8.561, 8.775, 4.662], [9.976, 2.644, 1.803], [3.296, 2.128, 9.108], [7.976, 7.269, 10.472], [3.073, 7.124, 2.04], [0.427, 6.517, 4.383], [6.241, 10.135, 10.374], [7.369, 8.977, 1.979], [4.812, 3.71, 2.82], [1.012, 4.962, 6.825], [2.526, 4.549, 3.952], [7.827, 8.482, 7.331], [0.158, 7.12, 9.674], [9.055, 2.189, 9.007], [4.938, 1.362, 3.673], [1.233, 1.934, 7.469], [4.879, 5.333, 7.506], [5.77, 5.546, 1.002], [9.937, 0.047, 1.111], [3.528, 9.919, 9.612], [4.38, 9.406, 1.886], [0.481, 4.477, 9.762], [4.917, 2.115, 5.966], [6.762, 6.321, 8.656], [1.128, 1.572, 10.157], [5.632, 4.649, 5.075], [7.188, 3.469, 2.995], [2.219, 3.242, 1.346], [5.061, 7.336, 5.503], [2.16, 1.958, 4.801], [0.93, 9.691, 8.648], [3.279, 10.389, 7.18], [9.063, 4.619, 4.107], [5.762, 9.574, 4.073], [8.97, 0.616, 6.743], [5.96, 7.016, 3.189], [10.369, 7.395, 6.699], [8.163, 6.191, 2.185], [10.088, 3.092, 5.661], [10.326, 0.823, 3.697], [7.504, 2.401, 5.216], [5.284, 3.89, 9.722], [0.615, 5.558, 1.842], [8.754, 4.746, 7.377], [7.694, 6.308, 5.629], [3.067, 7.326, 9.504], [2.942, 4.817, 9.283], [2.531, 7.298, 7.008], [1.685, 9.177, 0.712], [3.242, 9.733, 4.647], [9.889, 8.034, 1.483], [7.899, 0.749, 3.102], [5.425, 7.755, 0.091], [0.881, 8.929, 3.64], [0.843, 9.706, 5.968], [6.703, 3.509, 7.449], [5.685, 1.436, 8.484], [4.843, 1.68, 1.053]], "Ti": [[3.288, 8.482, 0.666], [1.945, 3.375, 10.066], [8.833, 2.647, 0.216], [4.684, 0.291, 5.444], [1.771, 6.025, 3.084], [0.748, 1.272, 1.451], [1.211, 7.91, 5.46], [5.862, 2.839, 4.48], [6.945, 5.325, 7.188], [4.883, 0.785, 9.869], [2.071, 0.645, 8.479], [1.471, 0.036, 4.303], [1.513, 3.082, 6.149], [10.425, 8.952, 0.021], [3.53, 8.672, 8.047], [6.727, 7.244, 1.42]], "Zr": [[3.164, 2.636, 3.037], [3.848, 5.663, 5.722], [1.457, 6.064, 8.56], [8.994, 2.471, 3.775], [9.556, 5.965, 0.614], [9.215, 9.498, 2.954], [4.896, 5.951, 9.603], [8.547, 2.511, 7.141], [6.203, 0.187, 2.089], [4.249, 8.194, 3.589], [6.025, 3.513, 1.103], [7.222, 5.438, 3.761]]}}, "structure_relaxed_by_dft": {"cubic_cell_side_angstrom": 10.479, "positions_angstrom": {"Hf": [[7.036, 8.53, 9.219], [4.711, 3.14, 7.848], [6.801, 8.47, 5.566], [9.782, 5.481, 5.797], [9.681, 9.4, 7.356]], "O": [[7.331, 1.873, 0.826], [3.18, 3.823, 6.559], [8.21, 4.307, 0.322], [5.184, 8.286, 8.085], [5.946, 10.121, 6.419], [2.765, 7.043, 4.538], [8.972, 9.395, 9.317], [2.171, 0.837, 2.534], [8.555, 8.749, 4.654], [9.989, 2.624, 1.809], [3.302, 2.13, 9.085], [7.977, 7.279, 0.008], [3.068, 7.134, 2.033], [0.431, 6.497, 4.38], [6.249, 10.127, 10.346], [7.358, 8.973, 1.983], [4.811, 3.705, 2.783], [1.013, 4.966, 6.816], [2.519, 4.536, 3.94], [7.817, 8.49, 7.325], [0.151, 7.118, 9.672], [9.045, 2.194, 9.009], [4.943, 1.362, 3.664], [1.234, 1.942, 7.479], [4.895, 5.341, 7.501], [5.773, 5.548, 1.002], [9.911, 0.042, 1.095], [3.52, 9.92, 9.606], [4.375, 9.416, 1.885], [0.495, 4.475, 9.756], [4.901, 2.125, 5.953], [6.762, 6.332, 8.694], [1.144, 1.568, 10.159], [5.591, 4.638, 5.035], [7.184, 3.461, 2.994], [2.253, 3.268, 1.329], [5.049, 7.343, 5.498], [2.17, 1.944, 4.818], [0.924, 9.69, 8.648], [3.276, 10.387, 7.181], [9.043, 4.614, 4.129], [5.758, 9.57, 4.073], [8.979, 0.611, 6.744], [5.962, 7.021, 3.196], [10.36, 7.4, 6.686], [8.157, 6.183, 2.194], [10.09, 3.081, 5.664], [10.323, 0.809, 3.699], [7.501, 2.391, 5.219], [5.3, 3.896, 9.707], [0.607, 5.552, 1.844], [8.775, 4.753, 7.394], [7.666, 6.311, 5.645], [3.059, 7.33, 9.509], [2.951, 4.816, 9.27], [2.53, 7.294, 7.005], [1.682, 9.205, 0.726], [3.232, 9.726, 4.638], [9.892, 8.029, 1.496], [7.895, 0.745, 3.109], [5.414, 7.757, 0.1], [0.879, 8.914, 3.653], [0.849, 9.702, 5.972], [6.707, 3.527, 7.423], [5.697, 1.45, 8.463], [4.846, 1.67, 1.033]], "Ti": [[3.286, 8.494, 0.668], [1.952, 3.368, 10.054], [8.834, 2.629, 0.23], [4.673, 0.298, 5.444], [1.769, 6.019, 3.078], [0.743, 1.236, 1.445], [1.213, 7.916, 5.433], [5.863, 2.833, 4.468], [6.983, 5.342, 7.23], [4.897, 0.78, 9.85], [2.072, 0.648, 8.484], [1.464, 0.046, 4.308], [1.507, 3.081, 6.148], [10.421, 8.939, 0.017], [3.522, 8.668, 8.037], [6.714, 7.233, 1.422]], "Zr": [[3.161, 2.648, 3.029], [3.847, 5.661, 5.732], [1.459, 6.057, 8.562], [8.984, 2.46, 3.777], [9.537, 5.966, 0.621], [9.198, 9.484, 2.946], [4.88, 5.949, 9.6], [8.546, 2.504, 7.134], [6.198, 0.187, 2.093], [4.247, 8.191, 3.59], [6.036, 3.509, 1.088], [7.211, 5.429, 3.769]]}}, "run_times": ["melt and quench on the learned potential PET-MAD-S 1.6 (with VASP's single points, to correct its pressure), 6 runs (99 to 102 atoms): 6,133 to 7,364 s each on 4 vCPUs (AMD EPYC, Intel Xeon).", "r²SCAN+rVV10 relaxation in VASP, 6 runs (99 to 102 atoms): 441 to 1,851 s each on 16 vCPUs (AMD EPYC).", "r²SCAN response to a field in VASP, 4 runs (99 to 102 atoms): 1,645 to 2,936 s each on 16 vCPUs (AMD EPYC).", "r²SCAN+rVV10 force constants in VASP, 4 runs (99 to 102 atoms): 589 to 984 s each on 16 vCPUs (AMD EPYC, Intel Xeon).", "r²SCAN+rVV10 elastic constants in VASP, 6 runs (99 to 102 atoms): 1,092 to 1,875 s each on 16 vCPUs (AMD EPYC).", "HSE06 levels in VASP, 4 runs (99 to 102 atoms): 344 to 406 s each on 16 vCPUs (AMD EPYC).", "r²SCAN optical spectrum in VASP, 4 runs (99 to 102 atoms): 847 to 1,215 s each on 16 vCPUs (AMD EPYC)."]}